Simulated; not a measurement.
{"formula": "Li2InNpO6", "space_group": "R3", "property": "band gap", "method": {"name": "HSE06, without phonons or spin–orbit coupling, but for the values that name the coupling", "program": "dft", "known_error": "In our three tests on gaps that end in an empty f level, HSE06 without spin–orbit coupling lay 0 to 1.1 eV above the measured optical gap."}, "notes": ["The change that spin–orbit coupling makes to the gap is from HSE06 made self-consistent with it.", "Coordinates of k are in the reciprocal axes of the conventional cell."], "structure": {"cell": {"a": 5.287, "c": 14.378}, "sites": [["Li", "3a", 0, 0, 0], ["Li", "3a", 0, 0, 0.487], ["In", "3a", 0, 0, 0.2109], ["Np", "3a", 0, 0, 0.7066], ["O", "9b", 0.0267, 0.3346, 0.7814], ["O", "9b", 0.0342, 0.6735, 0.2883]], "relaxed_in": "r²SCAN", "starting_structure": "a calculated one from the Alexandria database"}, "values": {"band_gap_eV": 2.84, "gap_type": "direct", "valence_top_at": "zone-boundary point k = (0.5, 0, 0.5)", "conduction_bottom_at": "zone-boundary point k = (0.5, 0, 0.5)", "least_direct_gap_eV": 2.84, "band_gap_with_spin_orbit_eV": 2.54, "gap_type_with_spin_orbit": "indirect", "least_direct_gap_with_spin_orbit_eV": 2.59}, "ground_state": {"method": "r²SCAN", "program": "dft", "energy_above_hull_meV_per_atom": 77, "band_gap_eV": 1.16, "band_gap_with_spin_orbit_eV": 0.94, "magnetic_order": "none"}, "run_times": {"this_property": ["HSE06 single point with band energies, 2 runs (10 atoms, bands at 3 k-points): 17 s (50 k-points) and 29 s (5×5×5 k-mesh) on 16 vCPUs (AMD EPYC).", "HSE06+SOC single point with band energies (10 atoms, 50 k-points, bands at 3 k-points): 66 s on 16 vCPUs (AMD EPYC).", "Together these used 30 vCPU-minutes."]}}